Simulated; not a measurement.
{"formula": "Fr2Be3S4", "space_group": "Ibam", "property": "spin–orbit splittings at the band edges", "method": {"name": "r²SCAN with spin–orbit coupling", "program": "dft", "known_error": "In our tests on 11 semiconductors with no atom heavier than tellurium, r²SCAN's split-off energies were typically 5% under the measured ones (in Carrier and Wei, arXiv:cond-mat/0403409), while its gaps are usually too narrow, and its spin splittings have had only one test against measurement (Sakano et al., arXiv:1205.3005)."}, "notes": ["The bands, and so the gap, were made self-consistent with spin–orbit coupling, with no atom moved.", "The crystal has an inversion, which with time reversal keeps every level twofold, so no band's spins are split.", "Coordinates of k are in the reciprocal axes of the conventional cell.", "The remaining notes are on the crystal's structure and ground state.", "Nearly all the compounds of Fr from which the hull is built are copies of like elements' compounds, so a missing competing phase is likelier than usual.", "The gap in r²SCAN is typically 20 to 30% too narrow, by our tests."], "caution": "Some of these results are doubtful; see the notes after them.", "structure": {"cell": {"a": 5.408, "b": 10.66, "c": 14.108}, "sites": [["Fr", "8j", 0.2398, 0.3772, 0], ["Be", "4a", 0, 0, 0.25], ["Be", "8g", 0, 0.2646, 0.25], ["S", "16k", 0.2228, 0.1336, 0.1715]], "relaxed_in": "r²SCAN", "starting_structure": "a guess, made by putting other elements into another crystal's structure, with its cell estimated from like compounds, by learned potentials and a fit to DFT's volumes"}, "values": {"r²SCAN_gap_without_the_coupling_eV": 3.4, "r²SCAN_gap_with_the_coupling_eV": 3.34, "valence_top_at": "Γ", "conduction_bottom_at": "zone-boundary point k = (0, 0, 1)", "valence_spin_splitting_meV": 0, "valence_spin_splitting_coefficient_α_eV_Å": 0, "conduction_spin_splitting_meV": 0, "conduction_spin_splitting_coefficient_α_eV_Å": 0}, "ground_state": {"method": "r²SCAN", "program": "dft", "energy_above_hull_meV_per_atom": 0, "magnetic_order": "none"}, "notes_on_the_results": {"notes": ["Without the coupling, the valence edge at Γ has three levels within 144 meV. With it, the second pair of levels there lies 81 meV lower than the first, and the third 277 meV lower. The closest fit to one threefold level has a split-off energy of 208 meV. That doesn't count as a value, since without the coupling another level lies only 107 meV beyond them, and may be among those pairs.", "Without the coupling, the conduction edge isn't a threefold level that lies clear of the other bands, so it gets no split-off energy."]}, "run_times": {"this_property": ["r²SCAN+SOC single point with band energies (18 atoms, 45 k-points, with a search for the band edges over many further k-points): 5.7 min on 16 vCPUs (Intel Xeon)."]}}